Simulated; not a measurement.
{"formula": "Ca2Ni12P7", "space_group": "P-6", "property": "electron–phonon coupling and superconductivity", "method": {"name": "Harmonic phonons and their coupling to the electrons by linear response in r²SCAN, without spin–orbit coupling, and then the isotropic Eliashberg equations, with an assumed μ* of 0.13, the conventional value (arXiv:cond-mat/9604124), which we take at the phonons' root mean square energy", "program": "dft", "known_error": "In our tests on 39 superconductors it gave 0.3 to 5.5 times the measured transition temperature, and typically 1.3 times, on 20 its λ was typically 1.5 times the value inferred from experiment, and a few metals that hardly superconduct, or don't, got transitions of up to 12 K."}, "notes": ["The mesh of phonons stands for a supercell 15 Å wide. The electrons' smearing of 0.4 eV, with which the phonons were calculated, can hide a weak charge-density wave. For the sums over the Fermi surface, the phonons and their coupling were interpolated onto a much denser mesh.", "In our test, V and two compounds of Ni got three to five times their measured transitions, and other crystals that are rich in V, Cr or Ni may too.", "Our own script gets the gap at 0 K, which is Δ and not 2Δ, from the isotropic transition by Mitrović's fit, the coherence length from that gap, and the penetration depth from λ and the plasma energy, as means over directions for a crystal without defects."], "caution": "Some of these results are doubtful; see the notes after them.", "values": {"electron_phonon_coupling_lambda": 0.51, "lambda_by_the_element_that_moves": {"Ca": 0.03, "Ni": 0.37, "P": 0.11}, "three_lowest_branches_share_of_lambda_percent": 17, "most_strongly_coupled_share_of_the_zone_that_gives_half_of_lambda_percent": 46, "superconducting_temperature_K": 1.4, "superconducting_temperature_at_other_mu_star_K": {"0.10": 2.4, "0.16": 0.75}, "superconducting_temperature_anisotropic_K": 1.5, "superconducting_temperature_by_mcmillans_formula_K": 1.7, "superconducting_temperature_by_allen_and_dynes_formula_K": 1.7, "superconducting_gap_meV": 0.21, "gap_spread_percent": 23, "london_penetration_depth_nm": 96, "coherence_length_nm": 130, "sommerfeld_coefficient_with_phonon_enhancement_mJ_per_K2_per_mol_of_formula_units": 53, "states_of_both_spins_at_fermi_level_per_eV_per_atom": 0.71, "plasma_energy_eV": 2.5, "root_mean_square_fermi_speed_1e6_m_per_s": 0.21, "coupling_weighted_logarithmic_mean_phonon_energy_meV": 17, "coupling_weighted_root_mean_square_phonon_energy_meV": 24, "lambda_times_mean_square_phonon_energy_meV2": 280, "phonon_energy_below_which_half_of_lambda_lies_meV": 17, "highest_phonon_energy_meV": 53}, "structure": {"cell": {"a": 9.007, "c": 3.651}, "sites": [["Ca", "1a", 0, 0, 0], ["Ca", "1d", "1/3", "2/3", 0.5], ["Ni", "3j", 0.0989, 0.393, 0], ["Ni", "3j", 0.3929, 0.2118, 0], ["Ni", "3k", 0.0466, 0.7627, 0.5], ["Ni", "3k", 0.5472, 0.1201, 0.5], ["P", "1e", "2/3", "1/3", 0], ["P", "3j", 0.0744, 0.6294, 0], ["P", "3k", 0.2643, 0.038, 0.5]], "relaxed_in": "r²SCAN", "starting_structure": "a calculated one from the Materials Cloud three-dimensional crystals database, as copied in the data set Massive Atomic Diversity"}, "ground_state": {"method": "r²SCAN", "program": "dft", "energy_above_hull_meV_per_atom": 17, "magnetic_order": "none"}, "notes_on_the_results": {"notes": ["The anisotropic transition temperature is from equations that let the gap vary over the Fermi surface, and follow the density of states away from the Fermi level. At a quarter of that temperature, the middle 90% of the states at the Fermi level have gaps of 0.20 to 0.25 meV, a spread of 23% of their mean.", "With an eighth of the points on the mesh for the Fermi surface, λ comes out within 1%, and the transition within 0.1 K. The density of states on the mesh for the Fermi surface is 4% below the converged one, so λ is probably about as much too low. The figure that is given for the states at the Fermi level is the converged one, and not the mesh's. The phonons' own mesh wasn't refined.", "The Fermi level lies on a narrow peak, where the density of states is 27% above its mean over about 0.2 eV either way. The smeared phonons don't feel that peak, and scattering would wash it out, so λ may be too high. Spin fluctuations are left out, and if they are strong here they would lower the transition, or remove it."]}, "run_times": {"this_property": ["r²SCAN single point (21 atoms, 63 k-points): 19 s on 4 vCPUs (AMD EPYC).", "r²SCAN single point (21 atoms, 504 k-points): 19 s on 16 vCPUs (AMD EPYC).", "r²SCAN relaxation (21 atoms, 160 k-points, 2 steps): 15 s on 16 vCPUs (AMD EPYC).", "r²SCAN DFPT electron–phonon coupling with its ground state, Boltzmann resistivity and Eliashberg equations (21 atoms, 128 k-points, 16-point q-mesh, 3,456-point fine k- and q-mesh): 85 min on 60 vCPUs (Intel Xeon).", "Together these used 85 vCPU-hours."]}}